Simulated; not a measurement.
{"formula": "Zn2BeO3", "space_group": "Imm2", "property": "relaxed structure and formation energy", "method": {"name": "r²SCAN", "program": "dft", "known_error": "On oxides and halides in our tests, it missed measured formation enthalpies by 0.07 eV per atom and volumes by 1% on average. Its competing phases and elements may have used one too. Put on one zero, their energies agreed within 0.13 meV per atom in nine of ten, but about one magnetic run in fifty ended in another state."}, "notes": ["A learned potential took the relaxation's first steps, and DFT finished it. No distortion of lower symmetry was looked for, except any that an order of spins or orbitals brings, so the crystal may be unstable against one.", "The hull is built from a list of measured and predicted phases of these elements, in the same method. Most of those were relaxed by a learned potential and then loosely by DFT, which in a few left the potential's cell as it was.", "A label such as O1 counts that element's sites, in the structure's order.", "The formation energy is relative to hcp Zn, hcp Be and O₂ molecules.", "Our list of phases has no other structure of this formula, so none was compared.", "The gap of an oxide of Zn, Cd, In or tetravalent Sn in r²SCAN is often half the real one."], "structure": {"cell": {"a": 2.985, "b": 9.104, "c": 4.371}, "sites": [["Zn", "4d", 0, 0.3382, 0], ["Be", "2a", 0, 0, 0.0028], ["O", "2b", 0, 0.5, 0.298], ["O", "4d", 0, 0.1483, 0.2114]], "relaxed_in": "r²SCAN", "before_relaxation": {"source": "a calculated one from the Alexandria database", "space_group": "Imm2", "cell": {"a": 3.028, "b": 9.225, "c": 4.432}, "sites": [["Zn", "4d", 0, 0.3384, 0], ["Be", "2a", 0, 0, 0.0033], ["O", "2b", 0, 0.5, 0.3003], ["O", "4d", 0, 0.1476, 0.2103]]}}, "values": {"formation_energy_eV_per_atom": -2.02, "energy_above_hull_meV_per_atom": 64, "cohesive_energy_eV_per_atom": 4.56, "band_gap_eV": 2.32, "gap_is_direct": true, "least_direct_gap_eV": 2.32, "density_g_per_cm3": 5.25, "volume_Å3_per_atom": 9.9, "magnetic_order": "none", "dimensions_of_bonding": 3, "is_polar": true, "nearest_neighbours_Å": {"Be–O": 1.63, "Zn–O": 1.96}, "neighbours": {"Zn": "4 O (3 at 1.96 and 1 at 1.97 Å) [ZnO₄ tetrahedron, angles 99 to 112°]", "Be": "4 O (2 at 1.63 and 2 at 1.74 Å) [BeO₄ tetrahedron, angles 107 to 118°]", "O1": "2 Be at 1.74 Å (118° apart) and 2 Zn at 1.97 Å", "O2": "1 Be at 1.63 Å and 3 Zn at 1.96 Å"}, "shortest_distances_of_other_pairs_Å": {"Zn–Zn": 2.95, "Be–Be": 2.99, "Zn–Be": 3.02}, "lowest_mixture_of_other_formulas": [{"formula": "ZnO", "space_group": "P6_3mc", "share_of_atoms": 0.667, "formation_energy_eV_per_atom": -1.636, "structure_is_from": "the Materials Project"}, {"formula": "BeO", "space_group": "P6_3mc", "share_of_atoms": 0.333, "formation_energy_eV_per_atom": -2.978, "structure_is_from": "the Materials Project"}], "energy_above_that_mixture_meV_per_atom": 64}, "notes_on_the_results": {"notes": ["Through its 4 O, Zn shares corners with 7 Zn (Zn–O–Zn 97 to 104°) and 5 Be. Through its 4 O, Be shares corners with 10 Zn and 2 Be (Be–O–Be 118°).", "No moments survive from a start with parallel spins.", "The band gap is direct, at Γ."]}, "run_times": {"relaxation_and_ground_state": ["The learned potential PET-MAD, first guess at the structure, which DFT may not use (6 atoms): 12 s on 4 vCPUs (Intel Xeon).", "r²SCAN single point, 2 runs (6 atoms): 4 s (648 k-points) and 7 s (144 k-points, spin-polarised) on 4 vCPUs.", "r²SCAN relaxation (6 atoms, 144 k-points, 5 steps): 8 s on 4 vCPUs (Intel Xeon 6975P-C).", "r²SCAN single point with band energies, 2 runs (6 atoms, 144 k-points): 4 s (bands at 5 k-points) and 9 s (bands at 175 k-points) on 4 vCPUs.", "Together these used 2.9 vCPU-minutes."]}}